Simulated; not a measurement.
{"formula": "MgPd4In", "space_group": "Cmmm", "property": "electric field gradients and quadrupole couplings", "method": {"name": "r²SCAN", "program": "our DFT code", "known_error": "In our tests on 74 crystals, 83 quadrupole couplings of various elements lay typically 10% from the measured ones, and within 25% four times in five, though small ones can be far off."}, "notes": ["The gradients are for atoms at rest. Vzz is the tensor's principal value of largest size. A coupling is the size of eQVzz/h, for the isotope's tabulated quadrupole moment Q (Stone, IAEA, INDC(NDS)-0833, 2021). A site's number counts its element's sites in the structure's order.", "Spin–orbit coupling is left out, which can move the gradients at and beside In. In our tests it moved some heavy elements' by next to nothing, and Bi's in Bi₂Se₃ by over half."], "caution": "Some of these results are doubtful; see the notes after them.", "values": {"sites": {"Mg": {"Vzz_1e21_V_per_m2": -0.19, "asymmetry": 0.27, "isotope": "25Mg", "quadrupole_coupling_size_MHz": 0.933, "highest_NQR_line_MHz": 0.276}, "Pd1": {"Vzz_1e21_V_per_m2": 1.22, "asymmetry": 0.07, "isotope": "105Pd", "quadrupole_coupling_size_MHz": 19.5, "highest_NQR_line_MHz": 5.84}, "Pd2": {"Vzz_1e21_V_per_m2": 1.22, "asymmetry": 0.19, "isotope": "105Pd", "quadrupole_coupling_size_MHz": 19.5, "highest_NQR_line_MHz": 5.82}, "In": {"Vzz_1e21_V_per_m2": -0.58, "asymmetry": 0.53, "Vzz_axis": "along b", "isotope": "115In", "quadrupole_coupling_size_MHz": 10.8, "highest_NQR_line_MHz": 1.75}}}, "structure": {"cell": {"a": 4.324, "b": 10.216, "c": 4.323}, "sites": [["Mg", "2a", 0, 0, 0], ["Pd", "4i", 0, 0.3386, 0], ["Pd", "4j", 0, 0.1621, 0.5], ["In", "2c", 0.5, 0, 0.5]], "relaxed_in": "r²SCAN", "starting_structure": "a calculated one from the Alexandria database"}, "ground_state": {"method": "r²SCAN", "program": "our DFT code", "energy_above_hull_meV_per_atom": 70, "magnetic_order": "none"}, "notes_on_the_results": {"notes": ["At In, a coarser mesh of k-points changes the gradient by 14%.", "By Löwdin's projections, In's p orbital along the axis of Vzz holds 0.79 electrons, and the two across it 0.81 each on average. These counts move charge from anions to cations, so they compare only between sites with like neighbours, and to about 0.03 electron. In our tests an imbalance of under 0.2 electron followed the gradient poorly.", "The gradient at Pd1 and Pd2 is what is left of large parts that cancel. In our repeats of gradients over 0.3 × 10²¹ V/m² that passed our other checks, our DFT code's and VASP's sizes differed by over a quarter at 3 of 36 sites of Pd and 12 of 55 of Pt.", "At Mg, Pd1 and Pd2, a coarser mesh of k-points may change the gradient by up to a quarter, or by 0.04 × 10²¹ V/m² where it is small."]}, "run_times": {"this_property": ["Our DFT code, r²SCAN single point with electric field gradients, 2 runs (6 atoms): 11 s (2,112 k-points) and 18 s (4,096 k-points) on 16 vCPUs (AMD EPYC).", "Our DFT code, r²SCAN single point (6 atoms, 900 k-points): 36 s on 4 vCPUs (Intel Xeon).", "Together these used 10 vCPU-minutes."]}}